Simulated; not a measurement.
{"formula": "CaZr(SO4)3", "space_group": "R3c", "property": "point defect", "of": {"defect": "interstitial H"}, "method": {"name": "HSE06 supercell at one k-point, with the atoms held where r²SCAN left them after a search in PBEsol, and corrected for its size", "program": "VASP 6.6.1, with our DFT code for the band gap and the permittivities, and pydefect 0.10.1 for the correction", "known_error": "Hydrogen's levels were 0.09 eV from measured ones on average in eight semiconductors, though in wide gaps it came out deep where a shallow state is also seen."}, "notes": ["Charges from +1 to −1 were calculated, in a supercell of 102 atoms whose images lie 9.4 Å apart. There, at one mean-value k-point, away from Γ, VASP relaxed eleven defect structures with PBEsol, and then, with r²SCAN, the best at each charge that the defect held. A relaxation stops, often at its first step in the second functional, once it is predicted to gain under 4 meV more in the first or 8 meV in the second, and that gain is counted. One that runs out of steps may have up to 50 meV left. The size correction (after Kumagai and Oba) uses a static permittivity of 7.2 to 7.4 by axis.", "Only its likeliest places were calculated, so a lower one may have been missed.", "The remaining notes are on the crystal's structure and ground state.", "The gap in r²SCAN is typically 20 to 30% too narrow, by our tests."], "caution": "Some of these results are doubtful; see the notes after them.", "structure": {"cell": {"a": 8.993, "c": 23.618}, "sites": [["Ca", "6a", 0, 0, -0.0044], ["Zr", "6a", 0, 0, 0.2075], ["S", "18b", 0.0682, 0.3731, 0.2728], ["O", "18b", 0.0283, 0.2073, 0.5582], ["O", "18b", 0.0747, 0.2132, 0.2585], ["O", "18b", 0.0958, 0.4373, 0.6237], ["O", "18b", 0.1906, 0.4527, 0.3218]], "relaxed_in": "r²SCAN", "starting_structure": "a calculated one from the Materials Project"}, "values": {"stable_charges": null, "transition_levels": null}, "ground_state": {"method": "r²SCAN", "program": "our DFT code", "energy_above_hull_meV_per_atom": 2, "magnetic_order": "none"}, "notes_on_the_results": {"notes": ["VASP then ran HSE06 on four of the defect's structures and on the perfect cell, with the atoms held. Those are the states that were stable in r²SCAN or might become so, and the hybrid hasn't tested any other charge. The valence-band top is the perfect cell's highest level, moved by r²SCAN's step from its k-point to the true top, and the gap of 5.9 eV is HSE06's by our DFT code.", "Its levels in HSE06 aren't settled, since not every run finished soundly.", "Counting from the valence-band top, the study from r²SCAN's energies, in the same gap, has (+1/−1) at 4.09 eV.", "These further numbers aren't settled. By HSE06's own states, at +1, 0 and −1, (+1/−1) lies 1.71 eV below the conduction-band bottom, and the metastable (+1/0) lies 0.84 eV below the conduction-band bottom."]}, "run_times": {"this_property": ["Our DFT code, r²SCAN single point (34 atoms, 16 k-points): 9 s on 4 vCPUs (AMD EPYC).", "Our DFT code, HSE06 single point (34 atoms, 16 k-points): 2.1 min on 16 vCPUs (Intel Xeon).", "Our DFT code, r²SCAN single point with band energies (34 atoms, 50 k-points, bands at 4 k-points): 22 s on 16 vCPUs (Intel Xeon).", "Our DFT code, r²SCAN DFPT Γ-point phonons, permittivity and Born charges with their ground state (34 atoms, 16 k-points, further k-points of its own for the field's response): 83 s on 16 vCPUs (AMD EPYC).", "pydefect, finite-size charge corrections, 19 runs: 2 to 5 s each on 4 vCPUs (AMD EPYC), summing to 52 s.", "Its runs, timed or not, include those on the perfect crystal, and the semilocal search for the defect's structures."]}}